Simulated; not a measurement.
{"formula": "Y3CoGa3Ge2", "space_group": "P-62m", "property": "orbital make-up of the electronic states", "method": {"name": "r²SCAN, with Löwdin's projections of the states", "program": "our DFT code", "known_error": "In our tests on 61 crystals, our DFT code and VASP agreed within 0.05 eV on a centre and 1 point on a share nine times in ten, but another choice of orbitals often changes a share by 10 to 60% of itself, and typically moves a centre by 0.1 eV, or by 0.3 for an early metal's d and 0.7 for a metal's p."}, "notes": ["Our DFT code projects the states on free atoms' orbitals, made orthogonal by Löwdin's method, and our own script averages over energy, so counts and shares are approximate.", "A shell's centre is the mean energy of the middle 80% of its filled states, over all its element's atoms, and its marks are the means around their 10% and 90% points. Its count includes its share of the bonds, so a formally empty shell has one too.", "Energies are from the Fermi level, and states are counted down to −12 eV, or −17 for Y 4d, Ga 4s, Ga 4p, Ge 4s and Ge 4p. A shell may have gaps between its marks, so its centre is a mean and needn't be a level. Weight in a distant band can pull a mark far out, and the centre too.", "Densities of states are of both spins, and are converged to about 5%, except beside narrow peaks and in dips. Those at the Fermi level are averaged over about 0.1 eV, so beside a steep edge they take in its tail.", "The rest of the states lies in shells that aren't named, such as most elements' outer s, or in no orbital, as between the atoms. Most metals' empty p shells aren't projected on, so their neighbours' counts and shares take in part of that weight.", "The d shell of Y is wide enough to take in part of the neighbours' states, so its weight in the filled states and at the Fermi level can be too high.", "The remaining notes are on the crystal's structure and ground state.", "r²SCAN puts the magnetic metals Cr, Fe and Co too low in energy beside many of their compounds, so one that has been made can seem unstable, most of all where that element is among its competing phases."], "caution": "The crystal's structure or ground state is in some doubt; see the notes after the results.", "values": {"filled_shells": {"Y 4d": {"electrons_per_atom": 2.2, "centre_eV": -2.8, "lower_mark_eV": -7.8, "upper_mark_eV": -0.7}, "Co 3d": {"electrons_per_atom": 7.9, "centre_eV": -1.86, "lower_mark_eV": -3.0, "upper_mark_eV": -1.0}, "Ga 4s": {"electrons_per_atom": 1.1, "centre_eV": -7.0, "lower_mark_eV": -10.1, "upper_mark_eV": -2.8}, "Ga 4p": {"electrons_per_atom": 2.2, "centre_eV": -3.62, "lower_mark_eV": -8.6, "upper_mark_eV": -1.2}, "Ge 4s": {"electrons_per_atom": 1.3, "centre_eV": -9.06, "lower_mark_eV": -10.5, "upper_mark_eV": -5.0}, "Ge 4p": {"electrons_per_atom": 3.0, "centre_eV": -2.97, "lower_mark_eV": -6.2, "upper_mark_eV": -1.3}}, "states_at_the_fermi_level_per_eV_per_atom": 0.27, "mean_states_per_eV_per_atom_in_ranges_from_the_fermi_level": {"−1.5 to 0 eV": 0.47, "−0.3 to 0 eV": 0.23, "0 to 0.3 eV": 0.45, "0 to 1.5 eV": 0.51}, "shares_at_the_fermi_level_percent": {"Y 4d": 46, "Co 3d": 22, "Ga 4p": 16, "Ge 4p": 7, "Ga 4s": 3, "Ge 4s": 2, "the rest": 4}, "states_at_the_fermi_level_per_eV_per_atom_of_its_element": {"Y 4d": 0.38, "Co 3d": 0.54, "Ga 4s": 0.028, "Ga 4p": 0.13, "Ge 4s": 0.019, "Ge 4p": 0.087}}, "structure": {"cell": {"a": 6.935, "c": 4.12}, "sites": [["Y", "3f", 0.3987, 0, 0], ["Co", "1a", 0, 0, 0], ["Ga", "3g", 0.7734, 0, 0.5], ["Ge", "2d", "1/3", "2/3", 0.5]], "relaxed_in": "r²SCAN", "starting_structure": "a calculated one from the Alexandria database"}, "ground_state": {"method": "r²SCAN", "program": "our DFT code", "energy_above_hull_meV_per_atom": 22, "magnetic_order": "antiferromagnetic", "kind_of_order_is_decided_in_this_method": false}, "notes_on_the_results": {"notes": ["Within 1.5 eV of the Fermi level the density of states, per eV and atom and averaged over about 0.1 eV, is highest (1.08) at the lower end of that range. Within 1.5 eV of the Fermi level it is lowest (0.16) at −0.55 eV.", "The remaining notes are on the crystal's structure and ground state.", "The magnetic order is undecided, since the lowest states are too close to rank with confidence. DFT often gives a metal weak moments that the real one lacks, so this one's may not be real."]}, "run_times": {"this_property": ["Our DFT code, r²SCAN single point with density of states (18 atoms, 180 k-points, 968-point k-mesh for the density of states, spin-polarised): 64 s on 16 vCPUs (AMD EPYC)."]}}